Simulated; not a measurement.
{"formula": "CaAu6Ge2", "space_group": "P4/mmm", "property": "Mössbauer parameters", "of": {"nucleus": "197Au"}, "method": {"name": "r²SCAN", "program": "dft", "known_error": "Those of linear gold(I) were 11 to 38% too small, and those of square-planar gold(III) up to 1.9 mm/s off, most of all where the measured one is near zero."}, "notes": ["Spin–orbit coupling is left out, which can move the gradients at and beside Au. In our tests it moved some heavy elements' by next to nothing, and Bi's in Bi₂Se₃ by over half."], "caution": "Some of these results are doubtful; see the notes after them.", "values": {"sites": {"Au1": {"isomer_shift_mm_per_s": null, "quadrupole_splitting_mm_per_s": 0.47, "Vzz_1e21_V_per_m2": 4.42, "asymmetry": 0, "Vzz_axis": "along c"}, "Au2": {"isomer_shift_mm_per_s": null, "quadrupole_splitting_mm_per_s": 0.68, "Vzz_1e21_V_per_m2": 6.38, "asymmetry": 0, "Vzz_axis": "along c (towards a neighbouring Ge)"}, "Au3": {"isomer_shift_mm_per_s": null, "quadrupole_splitting_mm_per_s": 0.99, "Vzz_1e21_V_per_m2": 8.5, "asymmetry": 0.77, "Vzz_axis": "at right angles to c"}}}, "structure": {"cell": {"a": 4.482, "c": 8.595}, "sites": [["Ca", "1a", 0, 0, 0], ["Au", "1b", 0, 0, 0.5], ["Au", "1d", 0.5, 0.5, 0.5], ["Au", "4i", 0, 0.5, 0.2837], ["Ge", "2h", 0.5, 0.5, 0.1424]], "relaxed_in": "r²SCAN", "starting_structure": "a calculated one from the Alexandria database"}, "ground_state": {"method": "r²SCAN", "program": "dft", "energy_above_hull_meV_per_atom": 46, "magnetic_order": "none"}, "notes_on_the_results": {"notes": ["The parameters are for atoms at rest. Velocities are for the γ ray of 77.3 keV. The splitting has the sign of eQVzz, for the ground level's tabulated quadrupole moment Q of +547 mb (Stone, IAEA, INDC(NDS)-0833, 2021). A site's number counts its element's sites in the structure's order.", "At Au1 the isomer shift comes out as −0.47 mm/s.", "At Au2 the isomer shift comes out as −0.48 mm/s.", "At Au2, a coarser mesh of k-points changes the quadrupole splitting by 0.04 mm/s.", "At Au3 the isomer shift comes out as +1.35 mm/s.", "By Löwdin's projections in the DFT code, Au1's d orbitals hold 9.81 electrons, and dxy + dx²−y² − (dxz + dyz)/2 − dz² is 0.00, with z along the axis of Vzz; Au2's d orbitals hold 9.75 electrons, and dxy + dx²−y² − (dxz + dyz)/2 − dz² is +0.03, with z along the axis of Vzz; Au3's d orbitals hold 9.69 electrons, and dxy + dx²−y² − (dxz + dyz)/2 − dz² is −0.08, with z along the axis of Vzz. These counts move charge from anions to cations, so they compare only between sites with like neighbours, and to about 0.03 electron. A positive imbalance makes Vzz more positive, but uneven p orbitals, which aren't counted, often outweigh it.", "The isomer shift is against a source in Pt, from the density at the nucleus by a straight line that is fitted to the measured shifts of 12 sites. It misses those by nearly a fifth of their range, so the shift isn't given as a value."]}, "run_times": {"this_property": ["r²SCAN single point with electric field gradients (9 atoms, 2,268 k-points): 2.1 min on 4 vCPUs (Intel Xeon).", "r²SCAN single point with electric field gradients on a coarser k-mesh as a check (9 atoms, 1,000 k-points): 78 s on 4 vCPUs (Intel Xeon).", "r²SCAN single point (9 atoms, 512 k-points): 24 s on 4 vCPUs (AMD EPYC).", "Together these used 15 vCPU-minutes."]}}